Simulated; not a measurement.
{"formula": "Rb3Nd2TbTe6", "space_group": "C2/m", "property": "orbital make-up of the electronic states", "method": {"name": "r²SCAN+rVV10, with Löwdin's projections of the states", "program": "our DFT code", "known_error": "In our tests on 61 crystals, our DFT code and VASP agreed within 0.05 eV on a centre and 1 point on a share nine times in ten, but another choice of orbitals often changes a share by 10 to 60% of itself, and typically moves a centre by 0.1 eV, or by 0.3 for an early metal's d and 0.7 for a metal's p."}, "notes": ["Our DFT code projects the states on free atoms' orbitals, made orthogonal by Löwdin's method, and our own script averages over energy, so counts and shares are approximate.", "A shell's centre is the mean energy of the middle 80% of its filled states, over all its element's atoms, and its marks are the means around their 10% and 90% points. Its count includes its share of the bonds, so a formally empty shell has one too.", "Energies are from the valence-band top, and states are counted down to −17 eV. A shell may have gaps between its marks, so its centre is a mean and needn't be a level. Weight in a distant band can pull a mark far out, and the centre too.", "The shares of the highest filled and the lowest empty state are means over any states that are degenerate with them. Those within 0.3 eV can differ, since a flatter band nearby can outweigh that state.", "The rest of the states lies in shells that aren't named, such as most elements' outer s, or in no orbital, as between the atoms. Most metals' empty p shells aren't projected on, so their neighbours' counts and shares take in part of that weight.", "The d shells of Nd and Tb are wide enough to take in part of the neighbours' states, so their weight in the filled states can be too high.", "These states are calculated without spin–orbit coupling, which would split Rb 4p and Te 5p.", "The remaining notes are on the crystal's structure and ground state.", "Nd and Tb are calculated as trivalent, with their 4f electrons held in the core, so those moments and levels are left out. Their PAW files are pslibrary's, regenerated with an added f projector that was set by agreement with VASP.", "The ground state leaves out spin–orbit coupling, which may narrow its gap.", "The gap in r²SCAN+rVV10 is typically 20 to 30% too narrow, by our tests."], "values": {"filled_shells": {"Rb 4p": {"electrons_per_atom": 6.0, "centre_eV": -11.06, "lower_mark_eV": -11.2, "upper_mark_eV": -10.6}, "Nd 5d": {"electrons_per_atom": 1.8, "centre_eV": null, "lower_mark_eV": null, "upper_mark_eV": -1.1}, "Tb 5d": {"electrons_per_atom": 1.8, "centre_eV": null, "lower_mark_eV": null, "upper_mark_eV": -1.2}, "Te 5s": {"electrons_per_atom": 1.7, "centre_eV": -9.93, "lower_mark_eV": -10.7, "upper_mark_eV": -9.7}, "Te 5p": {"electrons_per_atom": 4.8, "centre_eV": -1.55, "lower_mark_eV": -2.6, "upper_mark_eV": -0.6}}, "shares_within_0.3_eV_of_the_valence_band_top_percent": {"Te 5p": 94, "Nd 5d": 3, "Tb 5d": 1, "the rest": 2}, "shares_within_0.3_eV_of_the_conduction_band_bottom_percent": {"Nd 5d": 57, "Tb 5d": 21, "Te 5p": 8, "the rest": 14}, "shares_of_the_highest_filled_state_percent": {"Te 5p": 99, "the rest": 1}, "shares_of_the_lowest_empty_state_percent": {"Nd 5d": 56, "Tb 5d": 22, "Te 5p": 6, "the rest": 16}}, "structure": {"cell": {"a": 7.916, "b": 13.712, "c": 8.849, "beta": 107.36}, "sites": [["Rb", "2a", 0, 0, 0], ["Rb", "4g", 0, 0.3311, 0], ["Nd", "4h", 0, 0.1664, 0.5], ["Tb", "2d", 0, 0.5, 0.5], ["Te", "4i", 0.2424, 0, 0.7069], ["Te", "8j", 0.2319, 0.3366, 0.7059]], "relaxed_in": "r²SCAN+rVV10", "starting_structure": "a calculated one from the Alexandria database"}, "ground_state": {"method": "r²SCAN+rVV10", "program": "our DFT code", "energy_above_hull_meV_per_atom": 0, "magnetic_order_without_4f_moments": "none"}, "notes_on_the_results": {"notes": ["Part of Nd 5d lies far down, among the s bands, which pull its lower mark down to −7.9 eV, and can pull its centre too, which comes out at −2.21 eV, so neither is given as a value.", "Part of Tb 5d lies far down, among the s bands, which pull its lower mark down to −8.4 eV, and can pull its centre too, which comes out at −2.27 eV, so neither is given as a value.", "The highest energy at which Rb 4p holds most of the states is −10.90 eV, and the next band begins 0.30 eV above that."]}, "run_times": {"this_property": ["Our DFT code, r²SCAN+rVV10 single point with density of states (12 atoms, 48 k-points, 567-point k-mesh for the density of states): 70 s on 16 vCPUs (Intel Xeon)."]}}